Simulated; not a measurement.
{"formula": "InPSeS3", "space_group": "P1", "property": "spin–orbit splittings at the band edges", "method": {"name": "r²SCAN with spin–orbit coupling", "program": "dft", "known_error": "In our tests on 11 semiconductors with no atom heavier than tellurium, r²SCAN's split-off energies were typically 5% under the measured ones (in Carrier and Wei, arXiv:cond-mat/0403409), while its gaps are usually too narrow, and its spin splittings have had only one test against measurement (Sakano et al., arXiv:1205.3005)."}, "notes": ["The bands, and so the gap, were made self-consistent with spin–orbit coupling, with no atom moved.", "Coordinates of k are in the reciprocal axes of the conventional cell.", "The remaining notes are on the crystal's structure and ground state.", "The gap in r²SCAN+rVV10 is typically 20 to 30% too narrow, by our tests."], "values": {"r²SCAN_gap_without_the_coupling_eV": 2.45, "r²SCAN_gap_with_the_coupling_eV": 2.45, "valence_top_at": "zone-boundary point k = (0.5, −0.5, 0)", "conduction_bottom_at": "near k = (−0.02, 0.02, 0.5)", "valence_spin_splitting_meV": 0, "valence_spin_splitting_coefficient_α_eV_Å": 0.08, "conduction_spin_splitting_meV": 6, "conduction_spin_splitting_coefficient_α_eV_Å": 0.1}, "structure": {"cell": {"a": 5.692, "b": 5.763, "c": 6.046, "alpha": 117.24, "beta": 117.59, "gamma": 90.48}, "sites": [["In", "1a", 0, 0, 0], ["P", "1a", 0.2583, 0.7604, 0.5043], ["Se", "1a", 0.8713, 0.4353, 0.2512], ["S", "1a", 0.1811, 0.1072, 0.7406], ["S", "1a", 0.3733, 0.835, 0.2628], ["S", "1a", 0.5641, 0.6363, 0.7363]], "relaxed_in": "r²SCAN+rVV10", "starting_structure": "a calculated one from the Open Quantum Materials Database"}, "ground_state": {"method": "r²SCAN+rVV10", "program": "dft", "energy_above_hull_meV_per_atom": 26, "magnetic_order": "none"}, "notes_on_the_results": {"notes": ["Without the coupling, neither edge is a threefold level that lies clear of the other bands, so no split-off energy is given.", "Spins at the valence edge: the band's two branches lie within 1 meV of each other. Near the zone-boundary point k = (0.5, −0.5, 0) they part by 2αk, with a linear coefficient α of 0.08 eV Å roughly along [0 2 3] and next to nothing across it. The spins keep mostly to one axis, roughly along [2 3 2]. Their component along it makes up 99% of their squared length, with each direction of k weighted by its splitting squared. Rashba's pattern makes up 38% of the spins' squared length, with the same weights.", "Spins at the conduction edge: the band's two branches lie 6.0 meV apart. The edge lies 0.032 Å⁻¹ from the zone-boundary point k = (0, 0, 0.5), where time reversal makes them meet, and under 1 meV lower than the band there. Near that point they part by 2αk, with a linear coefficient α of 0.10 eV Å roughly along [2 −3 0], 0.05 roughly along [3 2 0], and next to nothing at right angles to both. The spins turn the opposite way to k as k goes round the point, in Dresselhaus's pattern. Their component along any one axis makes up at most 76% of their squared length, with each direction of k weighted by its splitting squared. Rashba's pattern makes up 0% of the spins' squared length, with the same weights."]}, "run_times": {"this_property": ["r²SCAN single point, 2 runs (6 atoms): 10 s (4×4×4 k-mesh) and 26 s (294 k-points) on 4 vCPUs (AMD EPYC).", "r²SCAN single point with band energies (6 atoms, 4×4×4 k-mesh, bands at 246 k-points): 13 s on 16 vCPUs (AMD EPYC).", "r²SCAN single point with band energies, 2 runs (6 atoms, 4×4×4 k-mesh): 11 s (bands at 15 k-points) and 16 s (bands at 44 k-points) on 4 vCPUs (AMD EPYC).", "r²SCAN+SOC single point with band energies (6 atoms, 4×4×4 k-mesh, with a search for the band edges over many further k-points): 23 s on 16 vCPUs (AMD EPYC).", "Together these used 14 vCPU-minutes."]}}